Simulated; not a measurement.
{"defect": "a vacancy of O", "passivant": "2 F", "place": "0.1 Å into the amorphous Al₂O₃ from interface 1, amorphous HfO₂ under amorphous Al₂O₃", "stack": "amorphous HfO₂ on amorphous Al₂O₃", "series": ["the passivants of one O vacancy (at O221, a vacancy of O) in a stack of amorphous HfO₂ on amorphous Al₂O₃, by the passivant", "2 F, at the vacancy that O221 leaves in a stack of amorphous HfO₂ on amorphous Al₂O₃, and in stacks made from the same glass, by the share of Zr among Hf and Zr"], "model": "The clean cell has 250 atoms and is 11.0 × 11.0 Å in the plane. It repeats 12 Å of amorphous HfO₂ and 11 Å of amorphous Al₂O₃, with no vacuum. The periodic stack has 12 Å of amorphous HfO₂ and 11 Å of amorphous Al₂O₃, with two abrupt interfaces and no hydrogen. Both glasses were melted and quenched together, with walls to keep their cations from mixing, on the learned potential NEP89, and then annealed on the learned potential PET-MAD, while a restraint kept the layers from polarising along the normal. This one was chosen from 8 that r²SCAN relaxed, by their energies, gaps, built-in fields and odd coordinations. r²SCAN aged it by keeping whichever of 210 local disturbances lowered it, and relaxed its atoms and its period at a fixed area. It is one model of many possible local structures.", "method": "Plane-wave PAW DFT in our DFT code, with waves that fade out about a cutoff of 510 eV and end at 561, the one k-point (¼, ¼, ¼) and 0.01 eV of Gaussian smearing. The meta-GGA r²SCAN and the screened hybrid HSE06 each relaxed all the atoms, at a fixed lattice. The learned potential PET-MAD, which knows no charge, relaxed 38 starts of the bare defect and 106 with the passivant, and proposed their forms. Rough neutral single points, and then the relaxed states' orbitals, suggested which charges could be stable with the Fermi level between about -0.2 and 5.6 eV on HSE06's scale below. No charge past ±4 was tried, nor past ±2 in a cell that differs from the clean one only by an O atom or an added H. r²SCAN relaxed the likeliest forms, and any that were built by rule, with the charge +2, +1, 0, −1 or −2 when bare and +2, +1, 0 or −1 with the passivant. In each charge that the bare defect or the passivated one held, it also relaxed any new form among the lowest two that another learned potential found from those forms and 32 or more distortions. For the bare and the passivated defect that search had two rounds, whose starts and forms are counted together, repeats included. The second had more and other distortions, and handed up to twice as many forms to r²SCAN. HSE06 relaxed the lowest of them, and further starts. Each charge's lowest state was then solved again with a free spin and a search for lower electronic states. A charge counts only if it stays at the defect, and its periodic images are removed by this study's own solution of Komsa and Pasquarello's model for layered dielectrics. The single points are only of the charges that HSE06 holds. So small a cell can't show a shallow level. A layer's band edges are calculated apart, in the same functional on a k-mesh, and lined up by the potential at its inner atoms. They are the bulk material's, and lack a thin layer's confinement, though a monolayer's are those of the lone sheet. A crystal's have r²SCAN's shift from spin–orbit coupling, which nothing else has, and a glass's lie in the tails of its bands. No energy has vibrations or temperature.", "known_errors": "Against 10 measured activation energies of H₂'s reaction with dangling bonds and of the H's loss, with zero-point terms, HSE06 was 0.35 eV off on average (16% of their size). That missed our marks, but beat predicting no change between like cases. The others' mean misses were: HISS 0.36 eV (17%), r²SCAN 0.39 eV (18%). At the Si and Ge of a channel, its barriers counted from H₂ in the gas were on average 0.33 eV too low (21%), and its energies to free an H atom 0.48 eV too high (18%). Some of the measured barriers count from H₂ dissolved in the oxide, which could move that first error by 0.1 eV (6%) either way. Those are all in Si, SiGe, SiC or SiO₂, and no other material's, passivant's or step's energy was checked. r²SCAN's anharmonic X–H stretches were on average 2.6% from 12 measured ones, some of them on free surfaces. That failed our check, as it did no better between like cases than predicting no change. Against 10 measured levels of dangling bonds at Si and SiC under SiO₂, HSE06 was 0.58 eV off on average (28% of the gap). That failed our check, as it did no better between like cases than predicting no change. On Si its +1/0 levels were on average 0.31 eV too low (28%), and its 0/−1 levels 0.13 eV too high (12%). On SiC those of a C adatom over a second-layer C, which may not be the measured centre, were 2.01 eV too high (62%). Against 46 measured levels of main-group defects in bulk crystals, placed in the middle of such stacks' channels, HSE06 gave a value for 43, and was 0.13 eV off on average (7% of the gap). That missed our marks, but beat predicting no change between like cases. Against 24 measured levels of transition metals placed likewise, HSE06 was 0.18 eV off on average (13% of the gap). That passed our check. Against 9 measured levels in insulators, which are less surely assigned, HSE06 gave a value for 7, and was 0.54 eV off on average (8% of the insulator's calculated gap), mostly too low. That missed our marks, but beat predicting no change between like cases. Against 36 measured valence offsets at insulators, HSE06 was 0.73 eV off on average (36% of their size), mostly too low. That missed our marks, but beat predicting no change between like cases. HSE06's isotropic hyperfine couplings were a median of 22% from 9 measured ones. That missed our marks, but beat predicting no change between like cases. This stack's HSE06 barrier for electrons from amorphous HfO₂ into amorphous Al₂O₃, as a mean over its interfaces, is 0.35 eV (126%) under the difference of their measured barriers on Si, and has the opposite sign, so which side's band edge is the higher is probably wrong here. A 4×4 k-mesh moved r²SCAN's formation energies of seven defects by up to 0.03 eV (about 1%) in a stack on Si that is 12 Å wide, and a Si vacancy's by 0.18 eV (about 5%) in one of 11 Å. The search for forms had one round unless the method says two, and it can miss a lower one, above all in a glass. After one round, a harder search put some charge over 0.1 eV lower in r²SCAN in 18 of 70 random defects, by 0.55 eV on average (19% of those formation energies) and up to 1.3. After two, a third round did so in 8 of 50 others, by 0.47 eV on average (23% of those formation energies) and up to 1.0. A state with fewer than two unpaired electrons had our DFT code's light search for lower electronic states, and its standard one lowered none of 180 such states. In 139 defects, VASP's r²SCAN levels on the same structures differed by 0.02 eV on average (0.8% of the first layer's HSE06 gap). In 73 cases drawn at random, a wider search from another seed found a passivated form over 0.1 eV lower in r²SCAN for 21, by up to 3.44 eV (74% of its binding energy). In 69 cases, VASP's r²SCAN binding energy on the same structures differed by 0.03 eV on average (0.5%).", "notes": ["No binding energy is given at the valence edge in HSE06, HISS and r²SCAN. There the passivated cell alone has put two holes into a further bond between the stack's own O atoms, as the oxides of Hf and In can by themselves, so that gain would pass for the passivant's doing. The two cells' effects on the gap may differ for the same reason.", "The lone interstitial: In HSE06's charge −1 it brings the new bonds Hf3–O86, Hf6–O79, Hf6–F251, Hf7–O111, Hf8–F251, Hf9–O249, Hf26–O90, Hf28–F251, Hf37–O90, Hf40–F251 and O109–Al170. Charge +3, +2 and +1 is lower in part of the gap, with holes in a new bond between two of the stack's anions beside the F. At the valence edge only the ion is used, since such a glass can trap holes in that way by itself. In HSE06's charge −1 the stack has rebonded well beyond the defect, and an atom over 5 Å away has moved by over 1 Å. Its energy and levels include that rearrangement.", "Where a charge has rebonded, that goes into its binding and reaction energies too.", "In HSE06 the conduction band of amorphous Al₂O₃ reaches into the gap of amorphous HfO₂, to 5.29 eV, so a level or a Fermi level over that lies in that band.", "Bare: In HSE06's charge +2 every held start rebonded, so that the defect left the site at which it was made, or spread into the glass. A level to a charge that stayed includes that rearrangement, which needn't be undone when the carrier returns.", "Bare: In r²SCAN charge +1 lies 1.33 eV lower, by its relaxation alone, once the defect has moved to a site nearby, which isn't counted here.", "Bare: No vacancy was annealed. An ionic glass can close up around an ionised one, so charge +2 may reach lower forms, which would raise its levels. In two bulk cells of amorphous IGZO, anneals gained 0.5 to 0.9 eV, though much of that may have been the glass's own ageing.", "Bare: A level within about 1 eV of an edge of amorphous Al₂O₃ may be that of a carrier which the glass traps by itself, beside the defect.", "Bare: At a level outside the gap of amorphous HfO₂, one of the two charges would in time give its carrier to those bands. It stays at the defect here, since this thin cell's gap is wider or its own atoms hold it.", "With the passivant: In HSE06 these atoms have left their sites in the clean stack, by up to 2.2 Å: in charge +2, +1 and 0, Hf2. The energies and levels of such a charge include that rearrangement.", "With the passivant: In HSE06's charge +2 the stack's own anions have bonded to each other (O50–O179), which takes two holes. A level that makes such a bond may be the stack's own, and the search reaches it beside only some defects.", "With the passivant: In charge +2 it lies 1.1 Å into the amorphous HfO₂ from interface 1, amorphous HfO₂ under amorphous Al₂O₃.", "With the passivant: In charge +1 it lies 1.0 Å into the amorphous HfO₂ from interface 1, amorphous HfO₂ under amorphous Al₂O₃.", "With the passivant: In charge 0 it lies 1.0 Å into the amorphous HfO₂ from interface 1, amorphous HfO₂ under amorphous Al₂O₃."], "conventions": "Edges, levels and orbitals count from each functional's own valence edge of amorphous HfO₂, where that layer comes nearest to the bare defect, though a lone interstitial inside that layer counts from the edge at its own place. A built-in field makes that edge vary with depth, which moves any energy that changes the charge. A binding energy is what it takes to remove the passivant, and a reaction energy is negative where passivation gives energy off. An energy at an edge or at mid-gap has the Fermi level there in amorphous HfO₂, and each defect in its lowest held charge. Atoms keep their numbers in the clean stack, added ones follow those, and z runs across the layers. Each near atom is at its periodic image nearest the defect, so a bond may cross the cell's edge. An IAO charge is an atom's charge in our DFT code's intrinsic atomic orbitals.", "band_edges_eV": {"HSE06": {"amorphous HfO₂": {"valence": 0.0, "conduction": 5.55}, "amorphous Al₂O₃": {"valence": -0.15, "conduction": 5.29}}, "HISS": {"amorphous HfO₂": {"valence": 0.0, "conduction": 6.36}, "amorphous Al₂O₃": {"valence": -0.23, "conduction": 6.28}}, "TASK": {"amorphous HfO₂": {"valence": 0.0, "conduction": 5.32}, "amorphous Al₂O₃": {"valence": -0.1, "conduction": 6.02}}, "r²SCAN": {"amorphous HfO₂": {"valence": 0.0, "conduction": 4.44}, "amorphous Al₂O₃": {"valence": -0.1, "conduction": 4.28}}}, "binding_energy_eV": {"against 2 free F atoms": {"with both in charge +2": {"HSE06": 5.92, "HISS": 6.09, "r²SCAN": 6.5}, "with both in charge +1": {"HSE06": 10.2, "HISS": 10.54, "r²SCAN": 10.97}, "with both in charge 0": {"HSE06": 13.01, "HISS": 13.52, "r²SCAN": 13.74}, "at mid-gap": {"HSE06": 8.78, "HISS": 8.72, "r²SCAN": 9.98}, "at the conduction edge": {"HSE06": 12.32, "HISS": 12.58, "r²SCAN": 13.36}}}, "reaction_energy_at_mid-gap_eV": {"exchanging atoms with F₂ molecules": {"HSE06": -7.22, "HISS": -7.42, "r²SCAN": -8.27}, "from 2 HF, giving off H₂": {"HSE06": -1.41, "HISS": -1.34, "r²SCAN": -2.64}}, "effect on the gap of amorphous HfO₂": {"bare, it has a deep level in the gap, with a charge that has rebonded; with the passivant, it has a deep level in the gap": ["HSE06", "HISS", "TASK", "r²SCAN"]}, "lowest_held_charges_as_the_Fermi_level_rises_through_that_gap": {"bare": {"HSE06": ["+2", "−1", "−2"], "HISS": ["+2", "−1", "−2"], "TASK": ["+2", "−1", "−2"], "r²SCAN": ["+2", "−1"]}, "passivated": {"HSE06": ["+2", "0"], "HISS": ["+2", "0"], "TASK": ["+2", "0"], "r²SCAN": ["+2", "0"]}}, "charge_transition_levels_eV": {"bare": {"+2/+1, which are never the lowest together in HSE06": {"HSE06": 5.86, "HISS": 6.54, "TASK": 5.95, "r²SCAN": 5.03}, "+2/−1": {"HSE06": 4.89, "HISS": 5.55, "TASK": 4.59, "r²SCAN": 4.09}, "+1/0, which are never the lowest together in HSE06": {"HSE06": 3.93, "HISS": 4.62, "TASK": 3.34, "r²SCAN": 3.17}, "0/−1, which are never the lowest together in HSE06": {"HSE06": 4.88, "HISS": 5.5, "TASK": 4.48, "r²SCAN": 4.06}, "−1/−2": {"HSE06": 5.53, "HISS": 6.28, "TASK": 5.17}}, "passivated": {"+2/+1, which are never the lowest together in HSE06": {"HSE06": 1.58, "HISS": 2.09, "TASK": 0.49, "r²SCAN": 0.57}, "+2/0": {"HSE06": 1.35, "HISS": 1.87, "TASK": 0.39, "r²SCAN": 0.48}, "+1/0, which are never the lowest together in HSE06": {"HSE06": 1.11, "HISS": 1.64, "TASK": 0.29, "r²SCAN": 0.39}}}, "agreement_of_the_functionals": {"spread_of_the_binding_energy_at_mid-gap": "1.26 eV, or 14% of HSE06's binding energy", "all_give_the_reaction_with_the_elements_one_sign": true}, "bare_at_mid-gap_in_HSE06": [{"charge": "+2", "net_spin_moment_mu_B": 0, "atoms": [{"atom": "Al123", "bonds_angstrom": {"O188": 1.827, "O100": 1.827, "O50": 1.86, "O116": 1.953, "O201": 2.017}, "iao_charge": 1.27, "iao_charge_in_the_clean_stack": 1.27}, {"atom": "Hf2", "bonds_angstrom": {"O226": 2.001, "O48": 2.004, "O247": 2.014, "O210": 2.057, "O50": 2.117}, "iao_charge": 1.61, "iao_charge_in_the_clean_stack": 1.58}, {"atom": "Hf15", "bonds_angstrom": {"O103": 1.976, "O44": 1.99, "O179": 1.998, "O50": 2.077, "O226": 2.169}, "iao_charge": 1.59, "iao_charge_in_the_clean_stack": 1.58}, {"atom": "Hf17", "bonds_angstrom": {"O197": 2.008, "O201": 2.046, "O85": 2.065, "O210": 2.12, "O81": 2.227, "O93": 2.352}, "iao_charge": 1.67, "iao_charge_in_the_clean_stack": 1.66}, {"atom": "O50", "bonds_angstrom": {"Al123": 1.86, "Hf15": 2.077, "Hf2": 2.117}, "bond_angles_degrees": [98.6, 116.3, 143.1], "iao_charge": -0.81, "iao_charge_in_the_clean_stack": -0.83}, {"atom": "Hf40", "bonds_angstrom": {"O90": 2.054, "O104": 2.054, "O89": 2.077, "O47": 2.102, "O179": 2.201, "O111": 2.243, "O226": 2.729}, "iao_charge": 1.58, "iao_charge_in_the_clean_stack": 1.58}], "distances_across_the_defect_angstrom": {"Hf2–Hf15": 3.18, "Al123–Hf2": 3.38, "Al123–Hf15": 3.74}, "new_bonds_angstrom": {"Hf8–O90": 2.28, "Hf40–O111": 2.24, "O50–Al123": 1.86}, "broken_bonds_angstrom": {"Hf17–O50": 3.42, "Hf40–O50": 4.82}, "largest_move_of_a_host_atom_angstrom": {"within 5 Å": 2.45, "beyond": 0.54}, "included_correction_for_periodic_images_eV": 0.09}], "passivated_in_HSE06": [{"charge": "+2", "net_spin_moment_mu_B": 0, "atoms": [{"atom": "F251", "bonds_angstrom": {"Al123": 1.769, "Hf15": 2.073}, "bond_angles_degrees": [164.0], "iao_charge": -0.47}, {"atom": "F252", "bonds_angstrom": {"Hf9": 2.199, "Hf2": 2.214, "Hf29": 2.546}, "bond_angles_degrees": [85.7, 93.6, 143.3], "iao_charge": -0.51}, {"atom": "Al123", "bonds_angstrom": {"O100": 1.757, "F251": 1.769, "O188": 1.781, "O116": 1.987, "O201": 2.029}, "iao_charge": 1.35, "iao_charge_in_the_clean_stack": 1.27}, {"atom": "Hf2", "bonds_angstrom": {"O48": 1.984, "O226": 2.003, "O247": 2.021, "O118": 2.133, "F252": 2.214, "O238": 2.24}, "iao_charge": 1.65, "iao_charge_in_the_clean_stack": 1.58}, {"atom": "Hf15", "bonds_angstrom": {"O44": 1.993, "O82": 2.051, "O103": 2.052, "F251": 2.073, "O226": 2.118, "O50": 2.212, "O179": 2.223}, "iao_charge": 1.63, "iao_charge_in_the_clean_stack": 1.58}, {"atom": "O50", "bonds_angstrom": {"O179": 1.471, "Hf40": 2.136, "Hf15": 2.212}, "bond_angles_degrees": [71.1, 74.1, 127.0], "iao_charge": -0.41, "iao_charge_in_the_clean_stack": -0.83}, {"atom": "O210", "bonds_angstrom": {"Hf17": 1.954, "Hf12": 1.993}, "bond_angles_degrees": [133.1], "iao_charge": -0.74, "iao_charge_in_the_clean_stack": -0.76}, {"atom": "Hf8", "bonds_angstrom": {"O213": 1.988, "O77": 1.99, "O103": 2.073, "O41": 2.145, "O226": 2.152, "O90": 2.205, "O179": 2.71}, "iao_charge": 1.53, "iao_charge_in_the_clean_stack": 1.58}], "distances_across_the_defect_angstrom": {"Hf2–Hf15": 3.72, "Al123–Hf15": 3.8, "Al123–Hf2": 5.36}, "new_bonds_angstrom": {"Hf2–O118": 2.13, "Hf2–O238": 2.24, "Hf2–F252": 2.21, "Hf3–O86": 2.3, "Hf6–O79": 2.63, "Hf8–O90": 2.21, "Hf8–O179": 2.71, "Hf9–F252": 2.2, "Hf15–O82": 2.05, "Hf15–F251": 2.07, "Hf22–O53": 2.33, "Hf22–O103": 2.2, "Hf29–F252": 2.55, "Hf36–O184": 2.47, "Hf40–O111": 2.38, "O50–O179": 1.47, "Al123–F251": 1.77, "Al131–O244": 2.15}, "broken_bonds_angstrom": {"Hf2–O50": 4.35, "Hf2–O210": 4.13, "Hf8–O82": 3.69, "Hf13–O44": 3.49, "Hf17–O50": 3.65, "Hf40–O226": 3.31, "O86–Al161": 2.61, "O88–Al124": 3.04, "O96–Al146": 2.59}, "largest_move_of_a_host_atom_angstrom": {"within 5 Å": 2.2, "beyond": 0.53}, "included_correction_for_periodic_images_eV": 0.09}, {"charge": "+1", "net_spin_moment_mu_B": 1, "atoms": [{"atom": "F251", "bonds_angstrom": {"Al123": 1.77, "Hf15": 2.079}, "bond_angles_degrees": [171.1], "iao_charge": -0.47}, {"atom": "F252", "bonds_angstrom": {"Hf2": 2.172, "Hf9": 2.251, "Hf29": 2.53}, "bond_angles_degrees": [88.9, 92.8, 142.0], "iao_charge": -0.51}, {"atom": "Al123", "bonds_angstrom": {"F251": 1.77, "O100": 1.776, "O188": 1.787, "O116": 1.942, "O201": 2.017}, "iao_charge": 1.35, "iao_charge_in_the_clean_stack": 1.27}, {"atom": "Hf2", "bonds_angstrom": {"O48": 1.979, "O226": 1.998, "O247": 2.007, "O118": 2.122, "F252": 2.172, "O238": 2.312}, "iao_charge": 1.63, "iao_charge_in_the_clean_stack": 1.58}, {"atom": "Hf15", "bonds_angstrom": {"O44": 2.002, "O103": 2.075, "F251": 2.079, "O226": 2.128, "O82": 2.157, "O50": 2.163, "O179": 2.221}, "iao_charge": 1.64, "iao_charge_in_the_clean_stack": 1.58}, {"atom": "O50", "bonds_angstrom": {"Hf40": 2.134, "Hf15": 2.163}, "bond_angles_degrees": [109.9], "iao_charge": -0.5, "iao_charge_in_the_clean_stack": -0.83}, {"atom": "O210", "bonds_angstrom": {"Hf17": 1.951, "Hf12": 2.008}, "bond_angles_degrees": [131.5], "iao_charge": -0.73, "iao_charge_in_the_clean_stack": -0.76}, {"atom": "Hf8", "bonds_angstrom": {"O77": 1.98, "O213": 1.991, "O103": 2.07, "O226": 2.162, "O41": 2.175, "O90": 2.193, "O179": 2.625}, "iao_charge": 1.52, "iao_charge_in_the_clean_stack": 1.58}], "distances_across_the_defect_angstrom": {"Hf2–Hf15": 3.65, "Al123–Hf15": 3.84, "Al123–Hf2": 5.27}, "new_bonds_angstrom": {"Hf2–O118": 2.12, "Hf2–O238": 2.31, "Hf2–F252": 2.17, "Hf3–O86": 2.57, "Hf6–O79": 2.56, "Hf8–O90": 2.19, "Hf8–O179": 2.63, "Hf9–F252": 2.25, "Hf15–O82": 2.16, "Hf15–F251": 2.08, "Hf22–O53": 2.27, "Hf22–O103": 2.18, "Hf29–F252": 2.53, "Al123–F251": 1.77, "Al131–O244": 2.05}, "broken_bonds_angstrom": {"Hf2–O50": 4.03, "Hf2–O210": 4.04, "Hf8–O82": 3.53, "Hf13–O44": 3.47, "Hf17–O50": 3.14, "Hf40–O226": 2.98}, "largest_move_of_a_host_atom_angstrom": {"within 5 Å": 2.09, "beyond": 0.43}, "hirshfeld_spins": {"O50": 0.73, "O179": 0.18}, "hyperfine_couplings_MHz": [{"atom": "O50", "isotope": "O-17", "isotropic": -43.5, "principal_values": [-285.9, 77.3, 78.0]}, {"atom": "O179", "isotope": "O-17", "isotropic": -58.6, "principal_values": [-124.8, -25.7, -25.3]}, {"atom": "O210", "isotope": "O-17", "isotropic": -10.3, "principal_values": [-27.6, -1.8, -1.5]}, {"atom": "Hf15", "isotope": "Hf-177", "isotropic": -20.0, "principal_values": [-20.7, -20.2, -19.1]}], "localised_orbitals": [{"eV": 2.58, "spin": "down", "filling": 0.0, "share_on_the_near_atoms": 0.68, "largest_shares": {"O50": 0.65, "O179": 0.17}}], "included_correction_for_periodic_images_eV": 0.03}, {"charge": "0", "net_spin_moment_mu_B": 0, "atoms": [{"atom": "F251", "bonds_angstrom": {"Al123": 1.762, "Hf15": 2.093}, "bond_angles_degrees": [166.1], "iao_charge": -0.47}, {"atom": "F252", "bonds_angstrom": {"Hf2": 2.17, "Hf9": 2.273, "Hf29": 2.508}, "bond_angles_degrees": [89.9, 93.1, 142.0], "iao_charge": -0.51}, {"atom": "Al123", "bonds_angstrom": {"F251": 1.762, "O100": 1.776, "O188": 1.791, "O116": 1.969, "O201": 1.992}, "iao_charge": 1.35, "iao_charge_in_the_clean_stack": 1.27}, {"atom": "Hf2", "bonds_angstrom": {"O48": 1.981, "O226": 1.99, "O247": 2.008, "O118": 2.127, "F252": 2.17, "O238": 2.345}, "iao_charge": 1.63, "iao_charge_in_the_clean_stack": 1.58}, {"atom": "Hf15", "bonds_angstrom": {"O44": 2.021, "O50": 2.043, "F251": 2.093, "O226": 2.136, "O103": 2.144, "O179": 2.203, "O82": 2.301}, "iao_charge": 1.62, "iao_charge_in_the_clean_stack": 1.58}, {"atom": "O50", "bonds_angstrom": {"Hf40": 2.0, "Hf15": 2.043}, "bond_angles_degrees": [106.0], "iao_charge": -0.79, "iao_charge_in_the_clean_stack": -0.83}, {"atom": "O210", "bonds_angstrom": {"Hf17": 1.95, "Hf12": 1.991}, "bond_angles_degrees": [124.5], "iao_charge": -0.73, "iao_charge_in_the_clean_stack": -0.76}, {"atom": "Hf8", "bonds_angstrom": {"O77": 1.985, "O213": 2.026, "O103": 2.068, "O226": 2.174, "O90": 2.203, "O41": 2.235, "O179": 2.32}, "iao_charge": 1.51, "iao_charge_in_the_clean_stack": 1.58}], "distances_across_the_defect_angstrom": {"Hf2–Hf15": 3.66, "Al123–Hf15": 3.83, "Al123–Hf2": 5.24}, "new_bonds_angstrom": {"Hf2–O118": 2.13, "Hf2–O238": 2.35, "Hf2–F252": 2.17, "Hf3–O86": 2.64, "Hf6–O79": 2.61, "Hf8–O90": 2.2, "Hf8–O179": 2.32, "Hf9–F252": 2.27, "Hf15–O82": 2.3, "Hf15–F251": 2.09, "Hf22–O53": 2.34, "Hf22–O103": 2.14, "Hf29–F252": 2.51, "Al123–F251": 1.76, "Al131–O244": 2.06}, "broken_bonds_angstrom": {"Hf2–O50": 4.01, "Hf2–O210": 4.1, "Hf8–O82": 3.52, "Hf13–O44": 3.42, "Hf17–O50": 2.98, "Hf40–O226": 2.85}, "largest_move_of_a_host_atom_angstrom": {"within 5 Å": 2.06, "beyond": 0.45}, "included_correction_for_periodic_images_eV": 0.0, "near_atoms_angstrom": {"O226": [0.21, -0.72, -1.67], "Hf2": [1.79, 0.18, -0.86], "O247": [1.66, -0.24, 1.1], "F251": [-1.52, -0.66, 1.36], "Hf15": [-1.47, -1.46, -0.58], "O48": [1.23, 2.07, -0.71], "O50": [-2.21, 0.36, -1.15], "O82": [0.36, -2.46, 0.4], "O210": [-1.16, 2.73, 0.41], "Al123": [-1.92, 0.2, 2.84], "Hf12": [-0.3, 3.39, -1.26], "O116": [-0.28, -0.56, 3.61], "Hf40": [-1.94, 0.46, -3.13], "O103": [-0.86, -3.3, -1.49], "O238": [3.53, 1.23, 0.3], "O179": [-2.15, -1.61, -2.67], "O100": [-1.15, 1.77, 3.18], "O118": [3.39, -1.07, -1.49], "Hf8": [0.01, -2.34, -3.1], "F252": [2.89, 1.18, -2.44], "Hf17": [-3.09, 2.56, 0.66], "O44": [-2.98, -2.78, -0.33], "O201": [-3.51, 0.94, 1.9], "O213": [1.77, -1.61, -3.79], "O90": [-0.6, -0.75, -4.5], "O41": [1.45, -3.83, -2.26], "O245": [-3.96, -1.71, 2.21], "O54": [1.43, 3.55, -3.21], "O188": [-2.71, -0.62, 4.22], "Hf29": [5.0, 0.97, -1.1], "O106": [4.08, 3.13, -1.33], "O56": [1.36, 1.05, -5.07], "Hf14": [3.88, -1.43, -3.58], "Hf9": [3.43, 3.25, -3.21], "O77": [-0.27, -3.93, -4.26], "O237": [5.23, 0.25, -2.95], "O52": [4.19, 2.05, -4.62]}}], "higher_forms_with_the_passivant": {"charge +2": {"r²SCAN": [{"eV_higher": 0.8, "net_spin_moment_mu_B": 0, "new_bonds_angstrom": {"Hf2–O82": 2.29, "Hf2–O118": 2.21, "Hf2–O238": 2.56, "Hf2–F252": 2.29, "Hf8–O90": 2.22, "Hf9–F252": 2.27, "Hf15–F251": 2.1, "Hf22–O53": 2.39, "Hf22–O103": 2.35, "Hf29–F252": 2.4, "Hf40–O111": 2.26, "O50–O85": 1.5, "Al123–F251": 1.85, "Al131–O244": 1.91}, "broken_bonds_angstrom": {"Hf2–O50": 4.63, "Hf2–O210": 4.12, "Hf13–O44": 3.13, "Hf40–O50": 3.0, "Al132–O244": 2.69}}, {"eV_higher": 1.26, "net_spin_moment_mu_B": 0, "new_bonds_angstrom": {"Hf2–F251": 2.29, "Hf8–O90": 2.29, "Hf9–F252": 2.14, "Hf15–F251": 2.35, "Hf29–F252": 2.19, "Hf40–O111": 2.36, "O50–O85": 1.49, "Al123–F251": 1.91}, "broken_bonds_angstrom": {"Hf2–O50": 3.4, "Hf40–O50": 2.93}}, {"eV_higher": 1.57, "net_spin_moment_mu_B": 0, "new_bonds_angstrom": {"Hf2–F251": 2.34, "Hf2–F252": 2.04, "Hf8–F252": 2.17, "Hf15–O66": 2.43, "Hf15–F251": 2.36, "O50–O85": 1.49, "Al123–F251": 1.89}, "broken_bonds_angstrom": {"Hf2–O50": 3.48}}]}, "charge +1": {"r²SCAN": [{"eV_higher": 0.23, "net_spin_moment_mu_B": 1, "new_bonds_angstrom": {"Hf2–O82": 2.31, "Hf2–O118": 2.16, "Hf2–O238": 2.48, "Hf2–F252": 2.3, "Hf6–O79": 2.7, "Hf8–O90": 2.24, "Hf9–F252": 2.29, "Hf15–F251": 2.08, "Hf22–O53": 2.41, "Hf22–O103": 2.25, "Hf29–F252": 2.4, "Al123–F251": 1.82, "Al131–O244": 1.91}, "broken_bonds_angstrom": {"Hf2–O50": 4.07, "Hf2–O210": 4.0, "Hf8–O82": 2.84, "Hf13–O44": 3.25, "Al132–O244": 2.71}}, {"eV_higher": 1.17, "net_spin_moment_mu_B": 1, "new_bonds_angstrom": {"Hf2–O100": 2.14, "Hf2–F251": 2.64, "Hf15–F251": 2.25, "Hf40–O111": 2.17, "O115–Al126": 2.0, "Al123–O245": 2.08, "Al123–F251": 1.87, "Al172–F252": 1.75}, "broken_bonds_angstrom": {"Hf28–O184": 2.97, "Hf40–O50": 3.79, "Hf40–O226": 3.47, "O96–Al146": 2.81, "O100–Al172": 2.91, "O116–Al123": 2.64}}, {"eV_higher": 1.51, "net_spin_moment_mu_B": 1, "new_bonds_angstrom": {"Hf2–F251": 2.23, "Hf15–F251": 2.18, "Hf40–O111": 2.26, "O115–Al126": 2.14, "Al123–F252": 1.74, "Al157–F252": 1.89}, "broken_bonds_angstrom": {"Hf40–O50": 3.49, "Hf40–O226": 3.09, "O116–Al123": 2.85}}, {"eV_higher": 1.57, "net_spin_moment_mu_B": 1, "new_bonds_angstrom": {"Hf2–F251": 2.32, "Hf2–F252": 2.05, "Hf8–F252": 2.21, "Hf15–O66": 2.49, "Hf15–F251": 2.36, "Al123–F251": 1.89}, "broken_bonds_angstrom": {"Hf2–O50": 3.18}}]}, "charge 0": {"HSE06": [{"eV_higher": 0.12, "net_spin_moment_mu_B": 0, "new_bonds_angstrom": {"Hf2–O82": 2.43, "Hf2–O118": 2.13, "Hf2–O238": 2.46, "Hf2–F252": 2.28, "Hf6–O79": 2.65, "Hf8–O90": 2.21, "Hf8–O179": 2.67, "Hf9–F252": 2.33, "Hf15–F251": 2.1, "Hf22–O53": 2.37, "Hf22–O103": 2.26, "Hf29–F252": 2.5, "Al123–F251": 1.82, "Al131–O244": 1.98}, "broken_bonds_angstrom": {"Hf2–O50": 4.17, "Hf2–O210": 4.15, "Hf8–O82": 3.17, "Hf13–O44": 3.33, "Hf17–O81": 2.92, "Hf27–O192": 2.85, "Hf39–O83": 3.11}}], "r²SCAN": [{"eV_higher": 0.12, "net_spin_moment_mu_B": 0, "new_bonds_angstrom": {"Hf2–O82": 2.42, "Hf2–O118": 2.13, "Hf2–O238": 2.48, "Hf2–F252": 2.29, "Hf6–O79": 2.6, "Hf8–O90": 2.21, "Hf8–O179": 2.67, "Hf9–F252": 2.31, "Hf15–F251": 2.1, "Hf22–O53": 2.4, "Hf22–O103": 2.26, "Hf29–F252": 2.48, "Al123–F251": 1.82, "Al131–O244": 1.98}, "broken_bonds_angstrom": {"Hf2–O50": 4.17, "Hf2–O210": 4.13, "Hf8–O82": 3.17, "Hf13–O44": 3.32, "Hf17–O81": 2.88, "Hf39–O83": 3.09}}, {"eV_higher": 1.13, "net_spin_moment_mu_B": 0, "new_bonds_angstrom": {"Hf2–F251": 2.33, "Hf15–F251": 2.3, "O115–Al126": 2.09, "Al123–F251": 1.89, "Al140–F252": 1.98, "Al168–F252": 1.94}}, {"eV_higher": 1.3, "net_spin_moment_mu_B": 0, "new_bonds_angstrom": {"Hf2–O100": 2.11, "Hf2–F251": 2.65, "Hf15–F251": 2.23, "Hf40–O111": 2.21, "O115–Al126": 2.07, "Al123–F251": 1.85, "Al172–F252": 1.77}, "broken_bonds_angstrom": {"Hf28–O184": 2.97, "Hf40–O50": 3.55, "Hf40–O226": 3.47, "O96–Al146": 2.67, "O100–Al172": 2.71}}, {"eV_higher": 1.35, "net_spin_moment_mu_B": 0, "new_bonds_angstrom": {"Hf2–O100": 2.15, "Hf2–F251": 2.3, "Hf15–F251": 2.09, "Hf40–O111": 2.29, "O115–Al126": 2.05, "Al123–F252": 1.8, "Al172–F252": 1.92}, "broken_bonds_angstrom": {"Hf28–O184": 2.98, "Hf40–O50": 3.64, "Hf40–O226": 3.16, "O96–Al146": 2.75, "O100–Al172": 2.79, "O116–Al123": 2.79}}, {"eV_higher": 1.38, "net_spin_moment_mu_B": 0, "new_bonds_angstrom": {"Hf2–F251": 2.14, "Hf15–F251": 2.59, "Hf15–F252": 2.04, "Al123–F251": 1.79, "Al156–F252": 1.93}}, {"eV_higher": 1.53, "net_spin_moment_mu_B": 0, "new_bonds_angstrom": {"Hf2–F251": 2.2, "Hf15–F251": 2.12, "O115–Al126": 2.22, "Al123–F252": 1.75, "Al157–F252": 1.88}, "broken_bonds_angstrom": {"Hf40–O50": 2.94, "O116–Al123": 2.7}}, {"eV_higher": 1.8, "net_spin_moment_mu_B": 0, "new_bonds_angstrom": {"Hf2–F251": 2.31, "Hf8–O179": 2.47, "Hf15–F251": 2.39, "Hf15–F252": 2.23, "Hf31–F252": 2.3, "Hf40–F252": 2.68, "Al123–F251": 1.86}, "broken_bonds_angstrom": {"Hf40–O226": 2.96}}, {"eV_higher": 1.88, "net_spin_moment_mu_B": 0, "new_bonds_angstrom": {"Hf2–F252": 2.12, "Hf15–F251": 2.22, "Hf15–F252": 2.17, "Al123–F251": 1.77}, "broken_bonds_angstrom": {"Hf40–O50": 3.16}}]}}, "charges_tried_and_not_held_with_the_passivant": {"r²SCAN": {"−1": "an electron lay in the stack's own empty states, wholly or in part"}}, "run_times": ["r²SCAN relaxation in our DFT code, 11 runs (249 to 250 atoms): 68 to 1,061 s each on 16 vCPUs (AMD EPYC, Intel Xeon).", "search of the defect's forms with the learned potential PET-MAD, 6 runs (249 to 251 atoms): 289 to 641 s each on 16 vCPUs (AMD EPYC, Intel Xeon).", "r²SCAN single point with a search for lower states in our DFT code, 5 runs (249 to 250 atoms): 233 to 792 s each on 16 vCPUs (AMD EPYC, Intel Xeon, Intel Xeon 6975P-C).", "r²SCAN rough single points on the proposed forms in our DFT code, 13 runs (249 to 251 atoms): 46 to 308 s each on 16 vCPUs (AMD EPYC, AMD EPYC 9755, Intel Xeon, Intel Xeon 6975P-C).", "relaxations with a learned potential, and not DFT, 22 runs (249 to 251 atoms): 6 to 21 s each on one shared H100.", "HSE06 relaxation in our DFT code, 4 runs (249 to 250 atoms): 485 to 2,405 s each on 16 vCPUs (AMD EPYC).", "HSE06 single point with a search for lower states in our DFT code (250 atoms): 50 s on one H200.", "HSE06 relaxation in our DFT code, 2 runs (249 atoms): 589 to 700 s each on 32 vCPUs (AMD EPYC).", "HSE06 single point with a search for lower states in our DFT code, 5 runs (249 atoms): 928 to 2,681 s each on 32 vCPUs (AMD EPYC, AMD EPYC 9755, Intel Xeon).", "HISS single point with a search for lower states in our DFT code, 5 runs (249 atoms): 851 to 2,491 s each on 32 vCPUs (AMD EPYC, Intel Xeon).", "HISS single point with a search for lower states in our DFT code (250 atoms): 88 s on one H200.", "TASK single point with a search for lower states in our DFT code, 6 runs (249 to 250 atoms): 205 to 1,926 s each on 16 vCPUs (AMD EPYC, Intel Xeon).", "r²SCAN relaxation in our DFT code, 71 runs (250 to 251 atoms): 12 to 58 s each on one H100.", "r²SCAN single point with a search for lower states in our DFT code, 10 runs (251 atoms): 15 to 19 s each on one H100.", "HSE06 relaxation in our DFT code, 11 runs (251 atoms): 20 to 58 s each on one H100.", "HSE06 single point with a search for lower states in our DFT code, 8 runs (251 atoms): 49 to 55 s each on one H100.", "HISS single point with a search for lower states in our DFT code, 3 runs (251 atoms): 66 to 68 s each on one H100.", "TASK single point with a search for lower states in our DFT code, 3 runs (251 atoms): 15 to 16 s each on one H100."]}